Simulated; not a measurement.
{"formula": "Li2Mn3SbO8", "space_group": "C2/m", "property": "refractive index and optical absorption", "method": {"name": "r²SCAN+U by independent particles, moved to HSE06's gap, without excitons, local fields, phonons or spin–orbit coupling", "program": "dft", "known_error": "We have no test on magnets, and in our tests on 54 other crystals with direct gaps over 1.2 eV, it missed the refractive index measured below the gap by 3% on average."}, "notes": ["The onsets share the error of HSE06's gap. In our tests on 44 magnetic insulators of 3d metals, HSE06 missed the measured gap, mostly an edge of absorption, by 0.7 eV on average, and was usually too wide.", "Coordinates of k are in the reciprocal axes of the conventional cell.", "The remaining notes are on the crystal's structure and ground state.", "In our tests on oxides, the gap in r²SCAN with a U missed measured ones by 0.5 eV on average, and was about as often too wide as too narrow.", "r²SCAN+U can choose the wrong magnetic order, or give one to a crystal that really has none."], "caution": "Some of these results are doubtful; see the notes after them.", "values": {"refractive_index_at_long_wavelengths": 2.03, "electronic_permittivity": 4.13, "refractive_index_at_589_nm": 2.14, "refractive_index_at_589_nm_by_polarisation": {"at 6° from c": 2.05, "along b": 2.09, "nearly perpendicular to the bc plane": 2.28}, "birefringence_at_long_wavelengths": 0.189, "birefringence_at_589_nm": 0.234, "abbe_number": null, "onset_of_direct_absorption_at_1_per_μm_eV": 2.61, "onset_above_band_gap_eV": 0.52, "onset_of_direct_absorption_at_10_per_μm_eV": 2.96, "direct_absorption_at_589_nm_per_μm": 0, "efficiency_of_an_ideal_solar_cell_0.5_μm_thick_by_direct_absorption_percent": 8.5}, "structure": {"cell": {"a": 10.024, "b": 6.079, "c": 6.173, "beta": 125.25}, "sites": [["Li", "4i", 0.3729, 0, 0.6054], ["Mn", "2a", 0, 0, 0], ["Mn", "4e", 0.25, 0.25, 0], ["Sb", "2c", 0, 0, 0.5], ["O", "4i", 0.2316, 0, 0.1852], ["O", "4i", 0.237, 0, 0.73], ["O", "8j", 0.0135, 0.2264, 0.7528]], "relaxed_in": "r²SCAN+U (U = 1.7 eV on Mn)", "starting_structure": "a calculated one from the Materials Project"}, "ground_state": {"method": "r²SCAN+U", "program": "dft", "energy_above_hull_meV_per_atom": 29, "magnetic_order": "ferrimagnetic"}, "notes_on_the_results": {"notes": ["Every transition is moved up by 1.42 eV, which makes the least direct gap 2.36 eV, as in HSE06. The band gap in HSE06 is 2.09 eV, and without a phonon or the flip of a spin nothing is absorbed between the two.", "The transition across r²SCAN+U's least direct gap, at the zone-boundary point k = (1, 0, 0), is forbidden or nearly so: its Kane energy 2|p|²/m is under 0.01 eV. The first transition at that point whose mean Kane energy is 1 eV or more lies 2.40 eV higher.", "The polarisations' onsets lie close together: their spread, from where one reaches 1 per μm to where all do, is 0.08 eV.", "Up to 9 eV, the mean ε₂, smoothed by 0.1 eV, has peaks of 2.2 at 3.1 eV, 3.6 at 5.3 eV and 5.4 at 8.1 eV.", "The mean index rises by 0.1711 from 656 to 486 nm, for an Abbe number of 6.7, which doesn't count, since the crystal absorbs at or near those wavelengths.", "Sunlight (AM1.5G) offers 12.7 mA/cm² above the band gap of 2.09 eV, of which a film 500 nm thick on a mirror, with no reflection at its front, absorbs 5.2 by direct transitions. With only the radiative loss of a perfect absorber with that gap, a film's efficiency would be 8.5%. That is as uncertain as the absorption near the edge.", "The shift exceeds the gap that it corrects, so the strength of the absorption near the edge is uncertain. Where that absorption is strong, the index is uncertain too, even at long wavelengths. In a magnet one shift for all transitions is crude, and those within an ion's own shell, which colour many such crystals, are missing. If p, d or f levels of Sb form a band edge, spin–orbit coupling mixes them, which can brighten a weak or forbidden transition, though not one that parity forbids.", "The remaining notes are on the crystal's structure and ground state.", "The crystal lies 29 meV per atom above another structure of this formula, one from the Materials Project in space group P31c.", "In rougher runs, whose k-points may differ, another magnetic order lies only 2.3 meV per Mn above the one that is given, and has a gap in r²SCAN+U that is about 0.4 eV wider."]}, "run_times": {"this_property": ["HSE06 single point with band energies (14 atoms, 48 k-points, bands at 4 k-points, spin-polarised): 44 s on 16 vCPUs (Intel Xeon).", "r²SCAN+U single point with independent-particle optics (14 atoms, 240 k-points, 120-point k-mesh for the optics, 111 bands, k·p interpolation between the k-points, spin-polarised): 63 s on 16 vCPUs (Intel Xeon).", "r²SCAN+U single point with independent-particle optics (14 atoms, 240 k-points, 1 k-point for the optics, 33 empty bands, spin-polarised): 39 s on 16 vCPUs (Intel Xeon).", "Together these used 39 vCPU-minutes."]}}